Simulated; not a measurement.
{"material": "amorphous Ga₀.₈Ba₀.₂O₁.₄ on 4H-SiC", "family": "amorphous insulators on GaN and silicon carbide", "design": {"channel": "4H-SiC", "host": "Ga", "guest": "Ba", "share": 0.2, "nitrogen": 0}, "what": "one cell of amorphous Ga₀.₈Ba₀.₂O₁.₄", "formula": "Ba10Ga40O70", "method": "Quenched from the melt with the learned potential PET-MAD, which also gave the vibrations, and relaxed with its cell in r²SCAN (our DFT code). The gap with vibrations is from one snapshot, so its difference from the gap at rest is noisy. A gap is at Γ. It passes over one filled level for every 20 anions, and up to as many empty ones that are spread over fewer than ten atoms. The optical permittivity is from r²SCAN in VASP.", "check_against_measurements": {"summary": "Barriers for holes were compared with 18 photoemission values from three groups, mostly of simple oxides on GaN. A change of insulator within one group's values was 0.63 eV off, against 1.03 eV for predicting no change, but among the metal oxides alone it was hardly better than predicting no change. Barriers for electrons failed the same check (1.6 eV off, no better than no change), and oxynitrides, the interface's own dipole and the other properties are unchecked.", "properties": {"barrier for holes": {"bar": "missed, with an error in a change of 0.63 eV, where 0.5 was allowed and predicting no change gives 1.03", "least_change_taken_as_resolved": "0.65 eV"}}, "failed": {"barrier for electrons": "an error in a change of 1.63 eV, against a bar of 0.50 and 1.60 for predicting no change"}}, "known_limit": "Against 12 measured cases on GaN and SiC, ten of this method's conduction edges were within about 0.8 eV, as often high as low. MgO's was about 3 eV too low, and that of an oxide of Al and Ti 1.5 eV too high. So a change in the barrier for electrons between insulators was no better than predicting none.", "caveats": ["By our own rule, a cell is partly crystallised if its cations' strongest Bragg peak is over half a perfect crystal's. Glassy ones have 0.15 to 0.4 of it, and some lie between.", "The hybrid's gaps of these glasses can miss those of real films by about 2 eV either way. Silica's is 9.9 eV against a measured 8.9 (Afanas'ev and Stesmans, 2000), and MgO's barriers on GaN are 2.3 eV for holes and 0.1 for electrons, against a measured 1.2 and 2.8 (Supardan and colleagues, 2019)."], "quench_ps": 14.1, "partly_crystallised": false, "density_g_cm3": 4.825, "optical_permittivity_zz": 3.155, "gap_ev": {"r2scan": 3.017, "hse06": 4.115, "dielectric_dependent_pbe0": 5.503, "dielectric_dependent_pbe0_with_vibrations": 5.155}, "cations": {"Ba": {"anions_around": 6.8, "median_bond_angstrom": 2.847}, "Ga": {"anions_around": 4.175, "median_bond_angstrom": 1.86}}, "largest_force_left_ev_angstrom": 0.052, "structure_from_learned_potential": {"lattice_angstrom": [[12.284, 0.0, 0.0], [0.0, 12.284, 0.0], [0.0, 0.0, 12.284]], "sites_fractional": [["O", 0.4335, 0.625, 0.811], ["O", 0.4284, 0.5619, 0.0732], ["O", 0.8472, 0.5643, 0.323], ["O", 0.1885, 0.0601, 0.4258], ["O", 0.4953, 0.9853, 0.6431], ["O", 0.7381, 0.5439, 0.1047], ["O", 0.1915, 0.9421, 0.0273], ["Ga", 0.6693, 0.8374, 0.3723], ["Ga", 0.8257, 0.6174, 0.0114], ["Ga", 0.9927, 0.3416, 0.8737], ["O", 0.3354, 0.6916, 0.3882], ["O", 0.3545, 0.0163, 0.8788], ["O", 0.7372, 0.4276, 0.4982], ["O", 0.2609, 0.3255, 0.4157], ["Ga", 0.5231, 0.9053, 0.1819], ["O", 0.5908, 0.7044, 0.9606], ["Ga", 0.5349, 0.2191, 0.4366], ["Ga", 0.336, 0.941, 0.0038], ["Ga", 0.4032, 0.6342, 0.5048], ["Ga", 0.8581, 0.5278, 0.4889], ["O", 0.1589, 0.6346, 0.6283], ["Ga", 0.7211, 0.5917, 0.2454], ["Ga", 0.2306, 0.7643, 0.6447], ["Ba", 0.7414, 0.1238, 0.2602], ["Ga", 0.0125, 0.6547, 0.6284], ["Ga", 0.2857, 0.5492, 0.117], ["Ga", 0.7144, 0.3649, 0.8312], ["O", 0.1938, 0.8526, 0.3036], ["O", 0.0002, 0.2119, 0.8042], ["Ba", 0.1734, 0.5431, 0.3927], ["Ga", 0.6042, 0.4734, 0.435], ["Ga", 0.9289, 0.544, 0.8129], ["O", 0.3348, 0.215, 0.1777], ["O", 0.0294, 0.3419, 0.0236], ["Ga", 0.9182, 0.0137, 0.0653], ["Ga", 0.7587, 0.8329, 0.1375], ["Ba", 0.1061, 0.7563, 0.9565], ["O", 0.9097, 0.5442, 0.6325], ["O", 0.8121, 0.825, 0.6478], ["O", 0.9838, 0.7146, 0.4883], ["Ga", 0.8039, 0.7382, 0.7701], ["O", 0.8877, 0.3113, 0.2321], ["Ba", 0.0707, 0.2404, 0.4674], ["O", 0.7615, 0.6592, 0.4921], ["O", 0.9653, 0.6975, 0.7689], ["Ba", 0.9877, 0.7409, 0.2621], ["O", 0.6568, 0.6826, 0.7223], ["O", 0.2477, 0.7925, 0.7906], ["O", 0.2667, 0.1101, 0.654], ["Ga", 0.0616, 0.4893, 0.0538], ["Ga", 0.2104, 0.9069, 0.4401], ["O", 0.5372, 0.1761, 0.2989], ["Ba", 0.1522, 0.0306, 0.8133], ["Ba", 0.1882, 0.0541, 0.2024], ["O", 0.7614, 0.8497, 0.868], ["O", 0.8628, 0.7421, 0.085], ["O", 0.5457, 0.5873, 0.5175], ["O", 0.3819, 0.7495, 0.605], ["Ga", 0.3072, 0.7567, 0.2595], ["O", 0.7451, 0.2776, 0.7087], ["O", 0.0591, 0.4596, 0.8099], ["Ga", 0.8539, 0.7824, 0.5136], ["Ga", 0.6576, 0.1322, 0.9662], ["O", 0.5863, 0.8118, 0.5017], ["O", 0.2858, 0.4562, 0.2312], ["O", 0.8576, 0.409, 0.8518], ["O", 0.5066, 0.8575, 0.8143], ["Ga", 0.9322, 0.4437, 0.2842], ["Ba", 0.7007, 0.0081, 0.6035], ["O", 0.7932, 0.618, 0.8646], ["O", 0.1959, 0.5253, 0.0006], ["O", 0.6864, 0.2729, 0.9421], ["O", 0.162, 0.8727, 0.5737], ["O", 0.6031, 0.9473, 0.2979], ["Ga", 0.2626, 0.3156, 0.2623], ["O", 0.4149, 0.999, 0.1326], ["O", 0.796, 0.0663, 0.9892], ["Ba", 0.2645, 0.4979, 0.7719], ["O", 0.9679, 0.5766, 0.9767], ["Ga", 0.5827, 0.6083, 0.8347], ["O", 0.2198, 0.6755, 0.172], ["O", 0.676, 0.1922, 0.4783], ["Ga", 0.4688, 0.7004, 0.0532], ["O", 0.9973, 0.1157, 0.133], ["O", 0.8435, 0.0521, 0.7434], ["O", 0.8894, 0.2153, 0.5697], ["Ga", 0.0053, 0.2622, 0.1517], ["O", 0.613, 0.503, 0.2925], ["Ga", 0.3876, 0.2007, 0.6802], ["O", 0.3365, 0.337, 0.6605], ["O", 0.6301, 0.8826, 0.0744], ["Ga", 0.3615, 0.3725, 0.5174], ["O", 0.6083, 0.4652, 0.8583], ["Ga", 0.4548, 0.8748, 0.5582], ["O", 0.8536, 0.9407, 0.1811], ["O", 0.5052, 0.3654, 0.4628], ["O", 0.1191, 0.2664, 0.2506], ["O", 0.9759, 0.4405, 0.4305], ["O", 0.5894, 0.1583, 0.0973], ["O", 0.9708, 0.9472, 0.9394], ["O", 0.4462, 0.7756, 0.1902], ["Ga", 0.8395, 0.9787, 0.8695], ["Ga", 0.879, 0.1945, 0.7199], ["Ga", 0.6176, 0.8593, 0.918], ["Ga", 0.3103, 0.0774, 0.515], ["O", 0.7037, 0.7447, 0.2553], ["Ba", 0.5796, 0.4053, 0.0764], ["O", 0.6102, 0.0167, 0.8848], ["O", 0.4944, 0.1672, 0.7688], ["Ga", 0.6417, 0.6864, 0.577], ["O", 0.4193, 0.1795, 0.5208], ["O", 0.3243, 0.5157, 0.5368], ["Ga", 0.482, 0.0184, 0.7958], ["Ga", 0.4636, 0.1445, 0.174], ["Ga", 0.391, 0.7657, 0.8302], ["O", 0.7998, 0.8887, 0.4241], ["O", 0.3618, 0.942, 0.4614], ["Ga", 0.7585, 0.2902, 0.5565], ["O", 0.3707, 0.7923, 0.9825], ["O", 0.0334, 0.5161, 0.1994]]}, "structure_after_r2scan": {"lattice_angstrom": [[11.903, 0.3, 0.217], [0.3, 12.609, -0.234], [0.217, -0.234, 12.128]], "sites_fractional": [["O", 0.4402, 0.6326, 0.8165], ["O", 0.4315, 0.5715, 0.0783], ["O", 0.8515, 0.5558, 0.3245], ["O", 0.1838, 0.0684, 0.4437], ["O", 0.4872, 0.983, 0.6526], ["O", 0.7387, 0.5451, 0.0989], ["O", 0.1716, 0.9386, 0.0552], ["Ga", 0.6758, 0.8333, 0.3707], ["Ga", 0.8275, 0.6126, 0.0041], ["Ga", 0.9991, 0.3355, 0.8566], ["O", 0.3282, 0.6924, 0.394], ["O", 0.3397, 0.0184, 0.8956], ["O", 0.7423, 0.4227, 0.4976], ["O", 0.2581, 0.3285, 0.4119], ["Ga", 0.5181, 0.9088, 0.1952], ["O", 0.5933, 0.7122, 0.9674], ["Ga", 0.5404, 0.2139, 0.4291], ["Ga", 0.3188, 0.9413, 0.0176], ["Ga", 0.3997, 0.6352, 0.5065], ["Ga", 0.8627, 0.5204, 0.4864], ["O", 0.1709, 0.6415, 0.6399], ["Ga", 0.7273, 0.5883, 0.2441], ["Ga", 0.2279, 0.772, 0.6537], ["Ba", 0.7458, 0.1269, 0.2366], ["Ga", 0.0201, 0.6502, 0.6286], ["Ga", 0.2847, 0.5512, 0.12], ["Ga", 0.7122, 0.3632, 0.8227], ["O", 0.183, 0.8605, 0.3181], ["O", 0.0041, 0.2065, 0.7835], ["Ba", 0.1707, 0.5468, 0.3877], ["Ga", 0.6079, 0.4683, 0.4329], ["Ga", 0.932, 0.5323, 0.7968], ["O", 0.3177, 0.2097, 0.1755], ["O", 0.0357, 0.3363, 0.0057], ["Ga", 0.9278, 0.0088, 0.0562], ["Ga", 0.7663, 0.8302, 0.1301], ["Ba", 0.0955, 0.758, 0.9619], ["O", 0.9269, 0.5351, 0.6286], ["O", 0.8169, 0.8286, 0.6548], ["O", 0.9978, 0.707, 0.4902], ["Ga", 0.8032, 0.737, 0.7717], ["O", 0.8707, 0.3249, 0.2106], ["Ba", 0.097, 0.282, 0.5591], ["O", 0.7723, 0.6537, 0.5028], ["O", 0.9632, 0.6891, 0.7704], ["Ba", 0.9874, 0.7452, 0.2658], ["O", 0.6557, 0.6895, 0.7235], ["O", 0.244, 0.8045, 0.8004], ["O", 0.2616, 0.1265, 0.6568], ["Ga", 0.0651, 0.4806, 0.0434], ["Ga", 0.2004, 0.9192, 0.4552], ["O", 0.5308, 0.1623, 0.2928], ["Ba", 0.1478, 0.0212, 0.7999], ["Ba", 0.1692, 0.0666, 0.2262], ["O", 0.7647, 0.8476, 0.8767], ["O", 0.8742, 0.7352, 0.0719], ["O", 0.5472, 0.585, 0.5192], ["O", 0.3839, 0.752, 0.61], ["Ga", 0.2993, 0.7616, 0.2696], ["O", 0.7341, 0.2716, 0.6967], ["O", 0.0705, 0.4392, 0.782], ["Ga", 0.8595, 0.7752, 0.5198], ["Ga", 0.6559, 0.1383, 0.9562], ["O", 0.5904, 0.8078, 0.5028], ["O", 0.294, 0.4511, 0.2241], ["O", 0.8598, 0.4034, 0.83], ["O", 0.5013, 0.8637, 0.8266], ["Ga", 0.9444, 0.4329, 0.279], ["Ba", 0.6967, 0.0092, 0.595], ["O", 0.7841, 0.6136, 0.8592], ["O", 0.2031, 0.5237, 0.9973], ["O", 0.6986, 0.2704, 0.9316], ["O", 0.1567, 0.8843, 0.5931], ["O", 0.6041, 0.9451, 0.3092], ["Ga", 0.2484, 0.3205, 0.256], ["O", 0.4103, 0.0003, 0.1381], ["O", 0.7937, 0.0635, 0.9916], ["Ba", 0.2802, 0.5036, 0.7782], ["O", 0.9703, 0.5589, 0.9576], ["Ga", 0.596, 0.6114, 0.8415], ["O", 0.2126, 0.6751, 0.1861], ["O", 0.6882, 0.1883, 0.4618], ["Ga", 0.466, 0.7063, 0.0604], ["O", 0.9823, 0.1209, 0.1295], ["O", 0.8349, 0.0521, 0.7405], ["O", 0.9003, 0.2105, 0.5632], ["Ga", 0.9952, 0.2642, 0.1336], ["O", 0.615, 0.5059, 0.2921], ["Ga", 0.3877, 0.2065, 0.6824], ["O", 0.333, 0.339, 0.6514], ["O", 0.6315, 0.8892, 0.0818], ["Ga", 0.3624, 0.3768, 0.5081], ["O", 0.6049, 0.4673, 0.8563], ["Ga", 0.4535, 0.8732, 0.5641], ["O", 0.8661, 0.9323, 0.171], ["O", 0.5114, 0.36, 0.4545], ["O", 0.1007, 0.2871, 0.2388], ["O", 0.9855, 0.4323, 0.4268], ["O", 0.5775, 0.1763, 0.085], ["O", 0.974, 0.9442, 0.9221], ["O", 0.4419, 0.7835, 0.2003], ["Ga", 0.8326, 0.976, 0.8635], ["Ga", 0.8724, 0.1868, 0.7129], ["Ga", 0.6147, 0.8645, 0.926], ["Ga", 0.3162, 0.0793, 0.5182], ["O", 0.7147, 0.7411, 0.25], ["Ba", 0.5809, 0.4078, 0.0798], ["O", 0.6106, 0.0184, 0.883], ["O", 0.4795, 0.1678, 0.7853], ["Ga", 0.6387, 0.6842, 0.5778], ["O", 0.4336, 0.1694, 0.5254], ["O", 0.326, 0.517, 0.5318], ["Ga", 0.4719, 0.021, 0.8074], ["Ga", 0.4543, 0.1443, 0.1663], ["Ga", 0.3906, 0.7698, 0.8385], ["O", 0.813, 0.8707, 0.4198], ["O", 0.36, 0.9393, 0.4674], ["Ga", 0.7656, 0.2845, 0.5438], ["O", 0.3601, 0.7947, 0.9934], ["O", 0.0365, 0.5127, 0.1901]]}, "run_times": ["r²SCAN and HSE06 on the channel's crystal in our DFT code (8 atoms): 8 s on 16 vCPUs (Intel Xeon).", "melt, quench and vibrations of the glass with PET-MAD, 6 runs (120 atoms): 3,152 to 3,788 s each on 4 vCPUs (AMD EPYC).", "r²SCAN relaxation of the glass in our DFT code, 6 runs (120 atoms): 149 to 359 s each on 16 vCPUs (AMD EPYC, Intel Xeon).", "levels of the glass in our DFT code, once with HSE06 and twice with dielectric-dependent PBE0, 6 runs (120 atoms): 638 to 906 s each on 16 vCPUs (AMD EPYC, Intel Xeon).", "melt and quench of the insulator on the channel with PET-MAD, 10 runs (288 atoms): 1,156 to 4,419 s each on 16 vCPUs (AMD EPYC).", "r²SCAN relaxation of the stack in our DFT code, 10 runs (384 atoms): 206 to 822 s each on 16 vCPUs (Intel Xeon)."]}